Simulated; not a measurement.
{"formula": "MgCd4O5", "space_group": "I-4", "property": "dielectric response", "method": {"name": "r²SCAN perturbation theory, at 0 K", "program": "dft", "known_error": "In our tests against measurements, in r²SCAN, electronic permittivities of main-group and closed-shell compounds were typically 4% too high (65 crystals), and static ones under 20 were 4% off (85, mostly measured at room temperature)."}, "notes": ["In our tests on crystals that have gaps under 1.5 eV and no Pb or Bi, the electronic permittivity was up to 40% off.", "The indices and the reflectance, at normal incidence, hold well below the gap and above the vibrations, and the polarisability is by Clausius and Mossotti's relation. A single permittivity is a mean over directions, and the single index and the reflectance follow from the mean electronic permittivity. The principal indices are listed lowest first, and the birefringence is their spread.", "Tensors have x along a and y in the plane of a and b, and a Born tensor is that of the atom at its site's listed position, with a row for each direction of the field. An element's sites are numbered in the structure's order.", "The listed frequencies are harmonic, at Γ and transverse, with each degenerate set given once. Stability away from Γ wasn't calculated.", "The static permittivity is for a cell that keeps its shape, so it leaves out any part from a piezoelectric strain.", "The remaining notes are on the crystal's structure and ground state.", "Another structure of this formula, one from Alexandria in space group I4/m, lies 56 meV per atom below the crystal.", "The gap of an oxide of Zn, Cd, In or tetravalent Sn in r²SCAN is often half the real one."], "caution": "Some of these results are doubtful; see the notes after them.", "structure": {"cell": {"a": 7.83, "c": 4.981}, "sites": [["Mg", "2a", 0, 0, 0], ["Cd", "8g", 0.1029, 0.2948, 0.5019], ["O", "2c", 0, 0.5, 0.25], ["O", "8g", 0.0898, 0.8146, 0.7725]], "relaxed_in": "r²SCAN", "starting_structure": "a calculated one, made by putting other elements into a structure from the Materials Project or the Crystallography Open Database and relaxing it with the learned potential PET-OMat"}, "values": {"static_permittivity": 9.89, "electronic_permittivity": 5.23, "ionic_permittivity": 4.66, "refractive_index": 2.29, "principal_refractive_indices": [2.278, 2.292, 2.292], "birefringence": 0.014, "reflectance_below_the_gap": 0.153, "electronic_polarisability_Å3_per_formula_unit": 21.3, "static_permittivity_tensor": [[9.99, 0, 0], [0, 9.99, 0], [0, 0, 9.7]], "electronic_permittivity_tensor": [[5.26, 0, 0], [0, 5.26, 0], [0, 0, 5.19]], "born_charges_e": [{"site": "Mg", "mean": 1.83, "tensor": [[1.83, -0.02, 0], [0.02, 1.83, 0], [0, 0, 1.83]]}, {"site": "Cd", "mean": 2.28, "tensor": [[2.32, -0.04, -0.16], [-0.05, 2.25, 0], [0.19, 0, 2.28]]}, {"site": "O1", "mean": -2.23, "tensor": [[-2.24, 0.04, 0], [-0.04, -2.24, 0], [0, 0, -2.21]]}, {"site": "O2", "mean": -2.18, "tensor": [[-2.21, -0.08, -0.03], [-0.06, -2.15, 0.13], [-0.03, 0.09, -2.19]]}], "infrared_active_frequencies_cm-1": [86, 89, 120, 133, 256, 262, 368, 372, 411, 414, 454, 457, 514, 517], "permittivity_that_each_adds": [0.0, 0.04, 0.12, 0.04, 0.34, 0.8, 1.78, 0.94, 0.14, 0.02, 0.05, 0.02, 0.26, 0.11], "other_optical_frequencies_cm-1": [80, 102, 166, 377, 431, 505], "highest_polar_longitudinal_frequency_cm-1": 554}, "ground_state": {"method": "r²SCAN", "program": "dft", "energy_above_hull_meV_per_atom": 102, "magnetic_order": "none"}, "notes_on_the_results": {"notes": ["The k-mesh may be coarse for the vibrations. It wasn't refined further, since a small error in their forces would change the static permittivity by under 4%.", "The least direct gap is only 0.68 eV in r²SCAN, whose gaps are usually too narrow, so the electronic permittivity and the figures that follow from it may be too large. In our tests r²SCAN's ε∞ was 7% above measurement in GaAs, but 29% in Cu₂O, whose band edge has d states.", "Of the 4.66 that the ions add to the mean permittivity, 1.78 comes from the vibration at 368 cm⁻¹ (kinetic energy 82% O and 10% Mg), 0.94 from that at 372 cm⁻¹ (83% O) and 0.80 from that at 262 cm⁻¹ (42% Mg, 33% O and 25% Cd). The lowest vibration that adds 0.1 or more is at 120 cm⁻¹ (89% Cd), and adds 0.12. The polar vibrations' mean frequency, weighted by what each adds and taken over inverse squares, is 303 cm⁻¹. That leaves out those under 120 cm⁻¹, which together add only 0.04.", "The lowest optical vibration's kinetic energy is 93% Cd, and the highest one's 69% O and 30% Mg."]}, "run_times": {"this_property": ["r²SCAN DFPT Γ-point phonons, permittivity and Born charges with their ground state (10 atoms, 256 k-points, 12×12×12 k-mesh for the density and further k-points of its own for the field's response): 3.1 min on 16 vCPUs (AMD EPYC)."]}}